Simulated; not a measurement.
{"formula": "Si2ON2", "space_group": "Cmc2_1", "property": "core-level binding energy in X-ray photoemission", "of": {"line": "O 1s"}, "method": {"name": "HSE06 without the valence electrons' spin–orbit coupling, with a core electron taken out of one atom in a supercell of 60 atoms, and the valence electrons relaxed (ΔSCF)", "program": "dft", "known_error": "In our tests without moments, this calculation in HSE06 missed 25 measured lines of B to Ti by 0.45 eV on average, mostly on the low side."}, "notes": ["The hole leaves the supercell charged. The DFT code adds 0.72 eV for its periodic images, with the electrons' permittivity of 3.0 to 3.4 that it gives in r²SCAN.", "Counted from the valence band's top, an energy tells as much of that top as of the atom's charge, and a spectrum that is counted from the Fermi level would lie higher.", "The energies are the calculation's own, with no measured line to set their scale. In the supercell, the DFT code's search for a lower state of the electrons was off. Satellites, vibrations and surfaces are left out.", "The remaining notes are on the crystal's structure and ground state.", "The gap in r²SCAN is typically 20 to 30% too narrow, by our tests."], "values": {"binding_energy_from_the_valence_band_top_eV": 528.76, "counted_from": "the valence band's top"}, "structure": {"cell": {"a": 8.885, "b": 5.501, "c": 4.856}, "sites": [["Si", "8b", 0.1768, 0.1506, 0], ["O", "4a", 0, 0.2108, 0.0513], ["N", "8b", 0.2183, 0.1241, 0.6552]], "relaxed_in": "r²SCAN", "starting_structure": "a measured one from the Crystallography Open Database"}, "ground_state": {"method": "r²SCAN", "program": "dft", "energy_above_hull_meV_per_atom": 0, "magnetic_order": "none"}, "notes_on_the_results": {"notes": ["The same calculation in plain r²SCAN gives 530.14 eV. Part of that difference is the core's own, and alike in all of the element's crystals."]}, "run_times": {"this_property": ["HSE06 single point (10 atoms, 36 k-points): 8 s on 16 vCPUs (AMD EPYC).", "r²SCAN DFPT permittivity and Born charges with their ground state (10 atoms, 72 k-points, further k-points of its own for the field's response): 9 s on 4 vCPUs (AMD EPYC).", "pydefect, image-charge correction: 2 s on 4 vCPUs (AMD EPYC).", "HSE06 ΔSCF core-level binding energy from a ground state and a spin-polarised core-hole run (60 atoms, 6 k-points): 6.8 min on 16 vCPUs (AMD EPYC).", "r²SCAN single point (10 atoms, 36 k-points): 7 s on 4 vCPUs (AMD EPYC).", "r²SCAN ΔSCF core-level binding energy from a ground state and a spin-polarised core-hole run (60 atoms, 6 k-points): 32 s on 16 vCPUs (AMD EPYC).", "Together these used 2.0 vCPU-hours."]}}